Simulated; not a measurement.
{"material": "amorphous La₀.₈Zr₀.₂O₁.₁₆N₀.₂₉ on 4H-SiC", "family": "amorphous insulators on GaN and silicon carbide", "design": {"channel": "4H-SiC", "host": "La", "guest": "Zr", "share": 0.2, "nitrogen": 0.2}, "what": "one cell of amorphous La₀.₈Zr₀.₂O₁.₁₆N₀.₂₉", "formula": "La32Zr8N12O46", "method": "Quenched from the melt with the learned potential PET-MAD, which also gave the vibrations, and relaxed with its cell in r²SCAN (our DFT code). The gap with vibrations is from one snapshot, so its difference from the gap at rest is noisy. A gap is at Γ. It passes over one filled level for every 20 anions, and up to as many empty ones that are spread over fewer than ten atoms. The optical permittivity is from r²SCAN in VASP.", "check_against_measurements": {"summary": "Barriers for holes were compared with 18 photoemission values from three groups, mostly of simple oxides on GaN. A change of insulator within one group's values was 0.63 eV off, against 1.03 eV for predicting no change, but among the metal oxides alone it was hardly better than predicting no change. Barriers for electrons failed the same check (1.6 eV off, no better than no change), and oxynitrides, the interface's own dipole and the other properties are unchecked.", "properties": {"barrier for holes": {"bar": "missed, with an error in a change of 0.63 eV, where 0.5 was allowed and predicting no change gives 1.03", "least_change_taken_as_resolved": "0.65 eV"}}, "failed": {"barrier for electrons": "an error in a change of 1.63 eV, against a bar of 0.50 and 1.60 for predicting no change"}}, "known_limit": "Against 12 measured cases on GaN and SiC, ten of this method's conduction edges were within about 0.8 eV, as often high as low. MgO's was about 3 eV too low, and that of an oxide of Al and Ti 1.5 eV too high. So a change in the barrier for electrons between insulators was no better than predicting none.", "caveats": ["By our own rule, a cell is partly crystallised if its cations' strongest Bragg peak is over half a perfect crystal's. Glassy ones have 0.15 to 0.4 of it, and some lie between.", "The hybrid's gaps of these glasses can miss those of real films by about 2 eV either way. Silica's is 9.9 eV against a measured 8.9 (Afanas'ev and Stesmans, 2000), and MgO's barriers on GaN are 2.3 eV for holes and 0.1 for electrons, against a measured 1.2 and 2.8 (Supardan and colleagues, 2019)."], "quench_ps": 13.8, "partly_crystallised": false, "density_g_cm3": 5.76, "optical_permittivity_zz": 4.648, "gap_ev": {"r2scan": 2.562, "hse06": 3.348, "dielectric_dependent_pbe0": 3.821, "dielectric_dependent_pbe0_with_vibrations": 3.618}, "cations": {"La": {"anions_around": 5.938, "median_bond_angstrom": 2.478}, "Zr": {"anions_around": 5.375, "median_bond_angstrom": 2.108}}, "largest_force_left_ev_angstrom": 0.025, "structure_from_learned_potential": {"lattice_angstrom": [[12.006, 0.0, 0.0], [0.0, 12.006, 0.0], [0.0, 0.0, 12.006]], "sites_fractional": [["O", 0.0756, 0.7115, 0.9716], ["La", 0.6568, 0.2107, 0.8139], ["La", 0.1013, 0.2569, 0.8247], ["N", 0.2503, 0.5913, 0.0923], ["La", 0.6302, 0.9092, 0.9027], ["La", 0.6351, 0.3632, 0.5657], ["O", 0.5505, 0.5553, 0.9565], ["O", 0.5008, 0.7688, 0.5212], ["La", 0.616, 0.0786, 0.5442], ["O", 0.2314, 0.787, 0.561], ["O", 0.752, 0.9486, 0.4952], ["O", 0.4666, 0.2453, 0.602], ["O", 0.3683, 0.5265, 0.4074], ["N", 0.7841, 0.5794, 0.9052], ["Zr", 0.6416, 0.5552, 0.811], ["La", 0.1396, 0.7399, 0.1482], ["O", 0.7671, 0.3332, 0.924], ["O", 0.525, 0.0071, 0.3774], ["O", 0.1517, 0.2468, 0.1021], ["La", 0.3806, 0.8908, 0.4297], ["Zr", 0.3056, 0.2533, 0.0115], ["La", 0.1924, 0.4588, 0.4789], ["N", 0.0209, 0.9363, 0.9844], ["O", 0.9978, 0.58, 0.7732], ["O", 0.9611, 0.3435, 0.7256], ["Zr", 0.8787, 0.4411, 0.8464], ["O", 0.9076, 0.2958, 0.22], ["O", 0.4421, 0.784, 0.2839], ["O", 0.9924, 0.0709, 0.1883], ["La", 0.5419, 0.6301, 0.3668], ["N", 0.2524, 0.0825, 0.9522], ["La", 0.5043, 0.18, 0.2699], ["O", 0.2291, 0.034, 0.1792], ["La", 0.3766, 0.6871, 0.6559], ["N", 0.4088, 0.3083, 0.1344], ["O", 0.3332, 0.1715, 0.3738], ["O", 0.5729, 0.6894, 0.7425], ["La", 0.7056, 0.6339, 0.0903], ["La", 0.1655, 0.5505, 0.8984], ["O", 0.2662, 0.5253, 0.6618], ["Zr", 0.3171, 0.188, 0.5432], ["La", 0.3873, 0.0698, 0.7856], ["La", 0.8882, 0.9893, 0.3578], ["O", 0.6276, 0.2505, 0.4075], ["La", 0.0263, 0.4175, 0.1483], ["La", 0.7061, 0.7912, 0.6041], ["O", 0.0301, 0.103, 0.7041], ["La", 0.6036, 0.8954, 0.224], ["O", 0.8471, 0.369, 0.4811], ["O", 0.569, 0.4088, 0.7595], ["La", 0.338, 0.472, 0.22], ["Zr", 0.8484, 0.5276, 0.5586], ["O", 0.5753, 0.5081, 0.1992], ["N", 0.2561, 0.3727, 0.9063], ["O", 0.573, 0.0343, 0.7442], ["N", 0.9628, 0.8227, 0.253], ["La", 0.9257, 0.2273, 0.5764], ["La", 0.1233, 0.9747, 0.5889], ["O", 0.8662, 0.5379, 0.2086], ["La", 0.064, 0.6839, 0.6203], ["N", 0.8749, 0.705, 0.5629], ["O", 0.42, 0.9179, 0.9114], ["La", 0.8205, 0.1722, 0.0888], ["O", 0.0341, 0.0765, 0.4475], ["La", 0.7535, 0.3863, 0.3033], ["O", 0.2663, 0.2246, 0.7125], ["La", 0.1797, 0.861, 0.8794], ["La", 0.3775, 0.3748, 0.7545], ["Zr", 0.3474, 0.9858, 0.0653], ["La", 0.4112, 0.6977, 0.0006], ["La", 0.9037, 0.7308, 0.8643], ["La", 0.1515, 0.188, 0.3058], ["O", 0.697, 0.7279, 0.2738], ["O", 0.8049, 0.7962, 0.022], ["N", 0.3114, 0.026, 0.5886], ["O", 0.6653, 0.2675, 0.1625], ["La", 0.5668, 0.3729, 0.0405], ["O", 0.4558, 0.2325, 0.896], ["N", 0.7092, 0.5465, 0.4604], ["La", 0.868, 0.6773, 0.3451], ["N", 0.7789, 0.9965, 0.1891], ["N", 0.7373, 0.2044, 0.6378], ["O", 0.0172, 0.5449, 0.4876], ["O", 0.2742, 0.833, 0.0592], ["La", 0.9124, 0.0131, 0.8277], ["O", 0.7459, 0.0686, 0.9231], ["O", 0.0463, 0.8547, 0.7376], ["O", 0.1702, 0.2707, 0.5006], ["O", 0.1664, 0.3983, 0.2898], ["Zr", 0.8989, 0.8994, 0.1146], ["O", 0.2928, 0.7025, 0.8366], ["O", 0.9838, 0.1609, 0.95], ["Zr", 0.0958, 0.0794, 0.0567], ["O", 0.7758, 0.8611, 0.778], ["O", 0.7676, 0.4824, 0.7002], ["O", 0.0106, 0.4236, 0.9513], ["O", 0.5751, 0.7847, 0.0528], ["O", 0.4919, 0.0345, 0.128]]}, "structure_after_r2scan": {"lattice_angstrom": [[11.633, 0.058, 0.073], [0.058, 12.568, -0.083], [0.073, -0.083, 11.987]], "sites_fractional": [["O", 0.0844, 0.719, 0.9878], ["La", 0.66, 0.2158, 0.8114], ["La", 0.0911, 0.2613, 0.8379], ["N", 0.2732, 0.597, 0.0869], ["La", 0.6194, 0.9316, 0.9142], ["La", 0.6349, 0.3567, 0.5618], ["O", 0.5486, 0.548, 0.9592], ["O", 0.5048, 0.7682, 0.524], ["La", 0.616, 0.0836, 0.5418], ["O", 0.227, 0.7901, 0.5616], ["O", 0.754, 0.949, 0.5075], ["O", 0.4588, 0.2429, 0.6014], ["O", 0.3592, 0.5325, 0.3934], ["N", 0.7818, 0.5896, 0.8988], ["Zr", 0.6364, 0.5495, 0.8095], ["La", 0.1733, 0.7349, 0.1665], ["O", 0.7539, 0.3613, 0.9075], ["O", 0.5243, 0.0026, 0.3715], ["O", 0.1463, 0.242, 0.0972], ["La", 0.3798, 0.8883, 0.4372], ["Zr", 0.309, 0.251, 0.0081], ["La", 0.1864, 0.4584, 0.4716], ["N", 0.0175, 0.942, 0.9868], ["O", 0.0027, 0.5901, 0.7781], ["O", 0.9672, 0.3507, 0.7261], ["Zr", 0.881, 0.4564, 0.8375], ["O", 0.9085, 0.2889, 0.2214], ["O", 0.4311, 0.7849, 0.2886], ["O", 0.0018, 0.0687, 0.1982], ["La", 0.5374, 0.6298, 0.3676], ["N", 0.253, 0.0827, 0.9516], ["La", 0.503, 0.17, 0.2637], ["O", 0.2445, 0.047, 0.1789], ["La", 0.3722, 0.6778, 0.6497], ["N", 0.4115, 0.2981, 0.132], ["O", 0.3329, 0.1865, 0.3757], ["O", 0.5563, 0.6764, 0.7502], ["La", 0.7082, 0.6249, 0.0898], ["La", 0.1681, 0.5544, 0.9076], ["O", 0.2724, 0.5183, 0.6518], ["Zr", 0.3049, 0.1912, 0.5441], ["La", 0.3811, 0.0759, 0.7797], ["La", 0.8948, 0.9803, 0.3671], ["O", 0.624, 0.2434, 0.4028], ["La", 0.0215, 0.4079, 0.1447], ["La", 0.7005, 0.8012, 0.6157], ["O", 0.0251, 0.1055, 0.7077], ["La", 0.604, 0.8837, 0.2243], ["O", 0.8529, 0.374, 0.4793], ["O", 0.563, 0.4113, 0.7492], ["La", 0.3455, 0.4663, 0.2097], ["Zr", 0.8377, 0.531, 0.546], ["O", 0.5792, 0.4966, 0.1996], ["N", 0.2559, 0.3753, 0.9161], ["O", 0.5738, 0.043, 0.7418], ["N", 0.9823, 0.8207, 0.269], ["La", 0.9388, 0.2355, 0.5734], ["La", 0.1174, 0.9759, 0.5931], ["O", 0.864, 0.5292, 0.2074], ["La", 0.054, 0.6905, 0.6197], ["N", 0.8589, 0.7032, 0.5596], ["O", 0.4151, 0.9192, 0.8986], ["La", 0.82, 0.1512, 0.1057], ["O", 0.0357, 0.0805, 0.4522], ["La", 0.7484, 0.3842, 0.3006], ["O", 0.2535, 0.2271, 0.7141], ["La", 0.1789, 0.8543, 0.8853], ["La", 0.3696, 0.3716, 0.7525], ["Zr", 0.3523, 0.9866, 0.0603], ["La", 0.4233, 0.7009, 0.98], ["La", 0.9025, 0.735, 0.8761], ["La", 0.1476, 0.1918, 0.3017], ["O", 0.6948, 0.7198, 0.2768], ["O", 0.8309, 0.7699, 0.0542], ["N", 0.3059, 0.0335, 0.5841], ["O", 0.6662, 0.2609, 0.1602], ["La", 0.574, 0.3703, 0.0391], ["O", 0.4553, 0.2318, 0.8883], ["N", 0.6956, 0.5327, 0.4526], ["La", 0.8767, 0.6745, 0.3383], ["N", 0.7863, 0.9778, 0.1944], ["N", 0.7384, 0.2076, 0.6332], ["O", 0.0158, 0.5589, 0.4757], ["O", 0.2859, 0.8378, 0.0623], ["La", 0.9098, 0.0144, 0.8306], ["O", 0.7412, 0.0815, 0.9283], ["O", 0.0403, 0.8574, 0.7396], ["O", 0.1556, 0.2775, 0.4998], ["O", 0.1668, 0.4004, 0.2817], ["Zr", 0.9173, 0.8868, 0.125], ["O", 0.2861, 0.6994, 0.8281], ["O", 0.9772, 0.1574, 0.9584], ["Zr", 0.098, 0.0803, 0.0568], ["O", 0.769, 0.8645, 0.7972], ["O", 0.7679, 0.4884, 0.6926], ["O", 0.0078, 0.4297, 0.9483], ["O", 0.5824, 0.785, 0.0473], ["O", 0.5107, 0.0226, 0.1071]]}, "run_times": ["r²SCAN and HSE06 on the channel's crystal in our DFT code (8 atoms): 8 s on 16 vCPUs (Intel Xeon).", "melt, quench and vibrations of the glass with PET-MAD, 6 runs (98 atoms): 1,315 to 2,232 s each on 4 vCPUs (AMD EPYC).", "r²SCAN relaxation of the glass in our DFT code, 6 runs (98 atoms): 118 to 573 s each on 16 vCPUs (AMD EPYC, Intel Xeon).", "levels of the glass in our DFT code, once with HSE06 and twice with dielectric-dependent PBE0, 6 runs (98 atoms): 279 to 689 s each on 16 vCPUs (AMD EPYC).", "melt and quench of the insulator on the channel with PET-MAD, 10 runs (265 atoms): 795 to 1,283 s each on 16 vCPUs (AMD EPYC, Intel Xeon).", "r²SCAN relaxation of the stack in our DFT code, 10 runs (361 atoms): 235 to 1,020 s each on 16 vCPUs (AMD EPYC, Intel Xeon)."]}